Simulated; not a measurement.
{"formula": "PdCu4Au3", "space_group": "Pmma", "property": "electric field gradients and quadrupole couplings", "method": {"name": "r²SCAN", "program": "our DFT code", "known_error": "These runs use's own PAW data, which differ from the ground state's."}, "notes": ["The gradients are for atoms at rest. Vzz is the tensor's principal value of largest size. A coupling is the size of eQVzz/h, for the isotope's tabulated quadrupole moment Q (Stone, IAEA, INDC(NDS)-0833, 2021). A site's number counts its element's sites in the structure's order.", "Spin–orbit coupling is left out, which can move the gradients at and beside Au. In our tests it moved some heavy elements' by next to nothing, and Bi's in Bi₂Se₃ by over half.", "At Pd, Cu1 and Cu2, a coarser mesh of k-points may change the gradient by up to a quarter, or by 0.04 × 10²¹ V/m² where it is small."], "caution": "Some of these results are doubtful; see the notes after them.", "values": {"sites": {"Pd": {"Vzz_1e21_V_per_m2": 1.83, "asymmetry": 0.35, "isotope": "105Pd", "quadrupole_coupling_size_MHz": 29.2, "highest_NQR_line_MHz": 8.57}, "Cu1": {"Vzz_1e21_V_per_m2": -0.74, "asymmetry": 0.36, "isotope": "63Cu", "quadrupole_coupling_size_MHz": 3.92, "highest_NQR_line_MHz": 2.0}, "Cu2": {"Vzz_1e21_V_per_m2": 0.56, "asymmetry": 0.16, "isotope": "63Cu", "quadrupole_coupling_size_MHz": 2.97, "highest_NQR_line_MHz": 1.49}, "Au1": {"Vzz_1e21_V_per_m2": 7.59, "asymmetry": 0.98, "isotope": "197Au", "quadrupole_coupling_size_MHz": 100, "highest_NQR_line_MHz": 57.6}, "Au2": {"Vzz_1e21_V_per_m2": -3.31, "asymmetry": 0.59, "Vzz_axis": "along b (towards a neighbouring Au)", "isotope": "197Au", "quadrupole_coupling_size_MHz": 43.8, "highest_NQR_line_MHz": 23.1}, "Au3": {"Vzz_1e21_V_per_m2": -6.31, "asymmetry": 0.36, "Vzz_axis": "along b (towards a neighbouring Au)", "isotope": "197Au", "quadrupole_coupling_size_MHz": 83.5, "highest_NQR_line_MHz": 42.6}}}, "structure": {"cell": {"a": 8.894, "b": 5.634, "c": 4.528}, "sites": [["Pd", "2a", 0, 0, 0], ["Cu", "4h", 0, 0.2456, 0.5], ["Cu", "4k", 0.25, 0.2452, 0.1029], ["Au", "2b", 0, 0.5, 0], ["Au", "2e", 0.25, 0, 0.5998], ["Au", "2f", 0.25, 0.5, 0.5934]], "relaxed_in": "r²SCAN", "starting_structure": "a calculated one from the Alexandria database"}, "ground_state": {"method": "r²SCAN", "program": "our DFT code", "energy_above_hull_meV_per_atom": 11, "magnetic_order": "none"}, "notes_on_the_results": {"notes": ["At Au1, a coarser mesh of k-points changes the gradient by 11%.", "At Au2, a coarser mesh of k-points changes the gradient by 10%.", "By Löwdin's projections in our DFT code, Au1's d orbitals hold 9.76 electrons, and dxy + dx²−y² − (dxz + dyz)/2 − dz² is −0.01, with z along the axis of Vzz; Au2's d orbitals hold 9.75 electrons, and dxy + dx²−y² − (dxz + dyz)/2 − dz² is +0.01, with z along the axis of Vzz; Au3's d orbitals hold 9.75 electrons, and dxy + dx²−y² − (dxz + dyz)/2 − dz² is +0.02, with z along the axis of Vzz. These counts move charge from anions to cations, so they compare only between sites with like neighbours, and to about 0.03 electron. A positive imbalance makes Vzz more positive, but uneven p orbitals, which aren't counted, often outweigh it.", "The gradient at Pd is what is left of large parts that cancel. In our repeats of gradients over 0.3 × 10²¹ V/m² that passed our other checks, our DFT code's and VASP's sizes differed by over a quarter at 3 of 36 sites of Pd.", "The gradient at Au1, Au2 and Au3 is less sure than the known error says. Those of linear gold(I) were 11 to 38% too small, and those of square-planar gold(III) up to 1.9 mm/s off, most of all where the measured one is near zero.", "Where the asymmetry is near 1, Vzz's sign and axis say little."]}, "run_times": {"this_property": ["Our DFT code, r²SCAN single point with electric field gradients (16 atoms, 800 k-points): 2.0 min on 4 vCPUs (Intel Xeon).", "Our DFT code, r²SCAN single point with electric field gradients on a coarser k-mesh as a check (16 atoms, 384 k-points): 46 s on 4 vCPUs (Intel Xeon).", "Our DFT code, r²SCAN single point (16 atoms, 384 k-points): 51 s on 16 vCPUs (Intel Xeon).", "Together these used 25 vCPU-minutes."]}}